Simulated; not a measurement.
{"formula": "La2YCo", "space_group": "Pnma", "property": "relaxed structure and formation energy", "method": {"name": "r²SCAN", "program": "dft", "known_error": "On magnetic metals in our tests, it missed measured formation enthalpies by 0.08 eV per atom and volumes by 2% on average. Its competing phases and elements may have used any of our builds. Put on one zero, their energies agreed within 0.13 meV per atom in nine of ten, but about one magnetic run in fifty ended in another state."}, "notes": ["A learned potential took the relaxation's first steps, and DFT finished it. No distortion of lower symmetry was looked for, except any that an order of spins or orbitals brings, so the crystal may be unstable against one.", "The hull is built from a list of measured and predicted phases of these elements, in the same method. Most of those were relaxed by a learned potential and then loosely by DFT, which in a few left the potential's cell as it was.", "In our tests the cohesive energies of 22 transition metals missed by 0.4 eV per atom on average, and a compound carries its elements' errors in proportion.", "The states at the Fermi level are averaged over about 0.1 eV.", "The formation energy is relative to double hcp La, hcp Y (ferromagnetic in r²SCAN, unlike the real metal; the moments lower that metal by about 40 meV per Y atom) and ferromagnetic fcc Co (lower in r²SCAN than its usual form).", "Our list of phases has no other structure of this formula, so none was compared.", "r²SCAN puts the magnetic metals Cr, Fe and Co too low in energy beside many of their compounds, so one that has been made can seem unstable, most of all where that element is among its competing phases. In our tests, the formation energies of CoSb, Co₂P, Zr₂Co, HfCo₂, FeGe, FeSi and Cr₃Si lay about 0.1 to 0.2 eV per atom above measured ones, but those of Pt's alloys with Cr or Fe (CrPt₃, FePt, FePt₃ and Fe₃Pt) lay about as far below.", "r²SCAN can give a metal moments that are too large, or that the real one lacks, and can choose the wrong order."], "caution": "Some of these results are doubtful; see the notes after them.", "values": {"formation_energy_eV_per_atom": 0.008, "energy_above_hull_meV_per_atom": 68, "cohesive_energy_eV_per_atom": 4.17, "band_gap_eV": 0.0, "states_at_fermi_level_per_eV_per_atom": 0.95, "unenhanced_sommerfeld_coefficient_mJ_per_K2_per_mol_of_atoms": 2.24, "density_g_per_cm3": 6.11, "volume_Å3_per_atom": 28.92, "magnetic_order": "antiferromagnetic", "kind_of_order_is_decided_in_this_method": false, "net_moment_μB_per_formula_unit": 0.0, "dimensions_of_bonding": 3, "is_polar": false, "nearest_neighbours_Å": {"Y–Co": 2.78, "La–Co": 2.85}, "neighbours": {"La": "3 Co (1 at 2.85, 1 at 2.86 and 1 at 3.65 Å, the nearest two 98° apart), 6 La at 3.59 to 3.70 Å and 5 Y at 3.66 to 3.90 Å", "Y": "2 Co at 2.78 and 2.80 Å (146° apart), 10 La at 3.66 to 3.90 Å and 2 Y at 3.75 Å", "Co": "2 Y at 2.78 and 2.80 Å and 6 La (2 at 2.85, 2 at 2.86 and 2 at 3.65 Å)"}, "lowest_mixture_of_other_formulas": [{"formula": "La4Co", "space_group": "I4_1/amd", "share_of_atoms": 0.625, "formation_energy_eV_per_atom": -0.05, "structure_is_from": "Alexandria"}, {"formula": "YCo", "space_group": "R-3m", "share_of_atoms": 0.25, "formation_energy_eV_per_atom": -0.116, "structure_is_from": "the Materials Project"}, {"formula": "Y", "share_of_atoms": 0.125}], "energy_above_that_mixture_meV_per_atom": 68}, "structure": {"cell": {"a": 7.169, "b": 10.189, "c": 6.334}, "sites": [["La", "8d", 0.1687, 0.0738, 0.1792], ["Y", "4c", 0.0427, 0.25, 0.6621], ["Co", "4c", 0.3766, 0.25, 0.4387]], "relaxed_in": "r²SCAN", "before_relaxation": {"source": "a calculated one from the Alexandria database", "space_group": "Pnma", "cell": {"a": 7.116, "b": 10.13, "c": 6.299}, "sites": [["La", "8d", 0.1674, 0.0719, 0.1758], ["Y", "4c", 0.0446, 0.25, 0.6581], ["Co", "4c", 0.3844, 0.25, 0.4274]]}}, "notes_on_the_results": {"notes": ["The magnetic order is undecided, since the lowest states are too close to rank with confidence."]}, "run_times": {"relaxation_and_ground_state": ["The learned potential PET-OMat, first guess at the structure, which DFT may not use (16 atoms): 13 s on 4 vCPUs (Intel Xeon).", "r²SCAN single point, 19 runs (16 atoms): from 31 s (96 k-points, light settings) to 7.5 min (96 k-points, spin-polarised, light settings) on 4 vCPUs, summing to 50 min.", "r²SCAN single point, 8 runs (spin-polarised, light settings): from 20 s (16 atoms, 96 k-points) to 3.8 min (32 atoms, 48 k-points) on 16 vCPUs, summing to 8.4 min.", "r²SCAN single point (16 atoms, 192 k-points, spin-polarised): 6 s on one H100 GPU.", "r²SCAN relaxation, 3 runs (16 atoms): from 1.7 min (192 k-points, 5 steps) to 8.0 min (90 k-points, spin-polarised, 10 steps) on 4 vCPUs, summing to 14 min.", "r²SCAN relaxation (16 atoms, 192 k-points, spin-polarised, 11 steps): 6.8 min on 16 vCPUs (Intel Xeon).", "r²SCAN relaxation (16 atoms, 90 k-points, spin-polarised, 10 steps): 10 s on one H100 GPU.", "r²SCAN single point (32 atoms, 48 k-points, spin-polarised, light settings): 16 min on 4 vCPUs (Intel Xeon 6975P-C).", "r²SCAN single point with band energies (16 atoms, 192 k-points, bands at 165 k-points, spin-polarised): 2.9 min on 16 vCPUs (AMD EPYC).", "Together these used 10 vCPU-hours and 16 s of an H100."]}}